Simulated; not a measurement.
{"film": "amorphous Ga₂O₃", "defect": "one added H", "series": "Added H atoms in amorphous Ga₂O₃, from site to site", "method": "Plane-wave PAW DFT in our DFT code, at the one k-point (¼, ¼, ¼) and at the film's own fixed lattice. r²SCAN found the structures, with the middle of a smooth cutoff at 330 eV in the searches and then at 540 eV. HSE06, DD-PBE0 and HISS are single points at those structures, at 510 eV. DD-PBE0 has 1/ε∞ = 0.307 of exact exchange, by the film's calculated ε∞, and HISS is a double range-separated hybrid. An even number of electrons was relaxed without spin, and then tested for a lower magnetic state in r²SCAN, but in the hybrids only at saddles with a narrow gap. \"HSE06, relaxed\" is no single point, but has each structure converged again in HSE06. At each charge DFT relaxed starting structures about the site, and for a full shell that stayed there a learned potential proposed more. The lowest form at the site was taken, which needn't be the lowest in the cell. Where hops were searched, it then settled, step by step, into any lower minimum that it reaches with its electrons kept, either over less than 0.2 eV or, if that minimum is no hop away, by a way no higher than its lowest hop. Values are for the settled form unless they say otherwise. H was searched throughout one sphere, of radius 3.5 Å about an O, so its forms lie at different places. At +1 it's a hydroxyl. At −1 it was searched as H⁻ on metal, and separately as a hydroxyl beside two electrons that metals trap within 4.2 Å of the H, and a level takes the lower of those in each method unless it says otherwise. That second search mostly began by drawing two metals together as the O between them made way. It had no learned potential, hops or settling, so how fast its form arises is unknown, and charge 0 wasn't started from it. A hop moves an O or H by over 1.5 Å to another site, or changes what an H is bonded to. It keeps any trapped electrons at every minimum and saddle on its way, and in r²SCAN has a barrier back of at least 0.15 eV. Its barrier is r²SCAN's highest saddle over the start, with no zero-point energy or correction for images. Where it has several, those within 0.1 eV of that one were tested too, and some lower ones, as where its prefactor is large. Its rate adds the waiting time over any of them that lengthens the wait by a quarter or more in some method. An untested one may still be the slowest. A rate is along that one way, and counts no time in any minimum but the start. A hop's end may fall further. A single hop may be undone, so these aren't the activation energies of diffusion. Climbing-image nudged elastic bands (NEBs) ran towards the likeliest neighbouring minima. A saddle was sought at each hump, and any that converged was relaxed down both sides, until saddles, or NEBs with no hump, joined the two ends, or a few rounds had run. The lowest hops found are given, with each sort of end in turn. Rates are from harmonic transition-state theory with quantum modes and no thermal expansion, times Skodje and Truhlar's tunnelling factor for a parabolic barrier. A prefactor is one saddle's rate divided by exp(−barrier/kT), so it includes the zero-point energy, which the barrier leaves out. Every method's rate has r²SCAN's prefactor, in which any other mode within 15 cm⁻¹ of zero counts as 15. The modes are the whole cell's, at the lower cutoff. Structures and charges are r²SCAN's. In, Ga and Zn count as bonded to O within 2.65, 2.35 and 2.5 Å, and to H within 2.45, 2.2 and 2.25. A bond to O is broken or made if it passes that by 0.15 Å on both sides. Coordinates are in Å from the O, the vacant site, the H or the middle of two H.", "film's_making": "The film is modelled by 8 cubic, periodic and stoichiometric cells of 180 atoms, with no surface and no hydrogen of their own. A learned potential cooled each from a melt, at 10 K/ps from 1,900 to 700 K, at no pressure. r²SCAN relaxed the cells to zero pressure, though a cube keeps a shear stress of about 1 GPa, and aged them: it put a vacancy (neutral, and +2) or a proton at each O, or a hydride beside each metal atom, relaxed, undid that and relaxed again, and kept any form that was over 0.04 eV lower with no O–O or metal–metal bond. A wider search can still find lower ones. A sputtered or ALD film isn't made so, and its structure may differ.", "known_errors": "At 34 sites r²SCAN's search was repeated with twice the effort and another seed. Of their 50 lowest barriers, 37 stayed within 0.05 eV. The rest moved by a median of 24%, and three several-fold, mostly as the defect began in another form. At the full cutoff and with opposite finite differences, 12 hops' r²SCAN prefactors moved by 0.08 of a decade (root mean square; 20%), but the harmonic approximation itself wasn't tested. Converged again in cells eight times as large, in r²SCAN at the lower cutoff, 61 barriers moved by 0.10 eV (root mean square; 12% of their mean), and most where the defect rearranges the film widely. Nine more had saddles whose filled level lay over r²SCAN's conduction edge or within 0.3 eV of it, and at least four of those ionised. Even with their electrons kept at the defect, the nine fell by 25% on average (17% in HSE06 at those structures), and two by over 75%. At the same structures, 31 r²SCAN barriers differed in VASP by 0.05 eV (root mean square; 6%). Against the RPA at the same structures, 36 barriers of defects with H were on average 12% lower in r²SCAN, and 7 to 8% in HSE06 and DD-PBE0, while HISS's scattered by 12%. For 24 of bare vacancies, the root mean square difference was 5% in HSE06 and DD-PBE0, 10% in r²SCAN and 14% in HISS. ", "lab_check": "We found no measurement of single hops in a film, or of H⁻'s, so only H⁺'s long-range diffusion was tested. For H⁺ in crystalline In₂O₃, HSE06's diffusivity at 450 °C was 6 times the measured one, within our bar of 30 times, but its activation energy was 44% (0.21 eV) too high, which misses our bar of 25%. In amorphous InGaZnO₄, HSE06's diffusivity (a geometric mean of eight cells) was off from four measured ones by a factor of 12 (from the logarithms' root mean square), within the bar of 30, being about 12 times too low at 100 °C and 19 times too high at 400. Its activation energy was 54% (0.44 eV) over the slope through those four, which misses the bar of 25%, and the other methods' were 46 to 68% over. The search was widened after the first comparison, in which HSE06 had a factor of 14 and 61%. The four are from one study, by way of a later paper's figure, of films rich in H whose ratio we took to be 1:1:1, and don't lie on one line: deuterium's slope up to 200 °C is 0.89 eV, and H's from 300 °C is 1.29. In crystalline ZnO, where we set no bar as measured slopes disagree, HSE06's diffusivity at 300 °C was about 85 times two measured ones, which traps may lower. Models of films' anneals and transistors' drift that were built on like calculations have missed their tests against measurements.", "cell": {"atoms": "Ga72 O108", "side_Å": 12.8, "film's_density_g/cm³": 5.26}, "site": "cell 7, site 75, an O that was chosen at random, apart from its cell's others", "charges": [{"charge": "+1", "start": {"hydrogen_is": "a hydroxyl", "hydrogen": [{"nearest_O_Å": 0.983, "next_O_Å": 1.81, "between_those_O_Å": 2.73, "nearest_O's_metals": "Ga at 1.87 Å (4 O), Ga at 1.98 Å (5 O)", "Bader_charge_e": 0.63}]}, "search": "35 relaxations at neighbouring places, 40 NEBs and 42 saddles", "hops": [{"hop": "the proton moves to another O", "saddles_on_the_way": 1, "at_the_highest": "a rearrangement on the way", "H_moves_Å": [1.66], "film's_change": {"furthest_move": "O by 2.13 Å", "move_over_0.5_Å": "6 O and 2 Ga", "bonds_broken": "7 Ga–O", "bonds_made": "4 Ga–O"}, "saddle": {"its_unstable_mode_moves_most": "O", "hydrogen": [{"nearest_O_Å": 0.976, "next_O_Å": 1.98, "between_those_O_Å": 2.55, "nearest_O's_metals": "Ga at 1.98 Å (4 O), Ga at 2.09 Å (5 O), Ga at 2.19 Å (5 O)", "Bader_charge_e": 0.62}], "moving_O's_metals": "Ga at 1.77 Å (5 O), Ga at 1.81 Å (5 O)", "atoms_within_3.5_Å_of_the_moving_O_xyz": "O 0.00 0.00 0.00; Ga 0.56 0.36 1.65; Ga -1.14 -1.19 -0.74; O -0.19 2.29 0.94; O -2.60 -0.12 -0.06; Ga -2.08 1.41 0.94; O -0.23 -1.31 2.38; O -0.88 -0.67 -2.55; O 2.39 0.40 1.60; O 1.85 -0.04 -2.24; O 0.31 -2.69 -1.06; Ga 0.28 0.71 -2.88; O 0.05 2.36 -2.00; Ga 0.97 3.01 -0.49; Ga 1.80 -1.86 -1.95; H -0.39 2.99 1.58; O 2.60 2.18 -0.66", "imaginary_wavenumber_cm⁻¹": 106}, "end": {"hydrogen_is": "a hydroxyl", "hydrogen": [{"nearest_O_Å": 1.063, "next_O_Å": 1.45, "between_those_O_Å": 2.48, "nearest_O's_metals": "Ga at 1.83 Å (4 O), Ga at 1.90 Å (4 O)", "Bader_charge_e": 0.65}]}, "end_over_the_start_eV": {"r²SCAN": 0.59, "HSE06": 0.48, "DD-PBE0": 0.37, "HISS": 0.11, "HSE06, relaxed": 0.48}, "barrier_eV": {"r²SCAN": 0.89, "HSE06": 0.9, "DD-PBE0": 0.87, "HISS": 0.79, "HSE06, relaxed": 0.91}, "barrier's_range_across_methods": {"eV": 0.11, "percent_of_their_mean": 13}, "zero-point_change_eV": 0.02, "rates": {"100 °C": {"prefactor_THz": 3.1, "log10_of_the_rate_per_second": {"r²SCAN": 0.4, "HSE06": 0.3, "DD-PBE0": 0.7, "HISS": 1.8, "HSE06, relaxed": 0.2}, "range_in_decades": 1.5, "H's_rate_over_D's": 0.9}, "250 °C": {"prefactor_THz": 3.9, "log10_of_the_rate_per_second": {"r²SCAN": 4.0, "HSE06": 3.9, "DD-PBE0": 4.2, "HISS": 4.9, "HSE06, relaxed": 3.9}, "range_in_decades": 1.1, "H's_rate_over_D's": 1.0}, "400 °C": {"prefactor_THz": 4.4, "log10_of_the_rate_per_second": {"r²SCAN": 6.0, "HSE06": 5.9, "DD-PBE0": 6.1, "HISS": 6.7, "HSE06, relaxed": 5.8}, "range_in_decades": 0.8, "H's_rate_over_D's": 1.0}}}, {"hop": "the proton moves to another O", "saddles_on_the_way": 3, "at_the_highest": "a rearrangement on the way", "H_moves_Å": [4.33], "film's_change": {"furthest_move": "O by 1.61 Å", "move_over_0.5_Å": "4 O and 1 Ga", "bonds_broken": "3 Ga–O", "bonds_made": "2 Ga–O"}, "saddle": {"its_unstable_mode_moves_most": "H", "hydrogen": [{"nearest_O_Å": 1.069, "next_O_Å": 1.44, "between_those_O_Å": 2.38, "nearest_O's_metals": "Ga at 1.99 Å (5 O), Ga at 2.01 Å (4 O), Ga at 2.11 Å (5 O)", "Bader_charge_e": 0.61}], "atoms_within_3.5_Å_of_the_moving_H_xyz": "H 0.00 0.00 0.00; O -0.13 0.84 0.65; O 0.40 -1.39 0.00; Ga 0.70 -0.78 1.72; Ga 1.07 2.01 -0.46; Ga -2.04 0.51 1.10; O 0.19 1.32 -2.00; Ga -1.06 -2.20 -0.72; O -2.36 -1.01 -0.02; Ga 0.40 -0.31 -2.93; O 2.70 1.17 -0.64; O 2.52 -0.60 1.65; O -0.74 -1.71 -2.53; O 1.96 -1.06 -2.28; O -0.17 -2.34 2.46", "imaginary_wavenumber_cm⁻¹": 39}, "end": {"hydrogen_is": "a hydroxyl", "hydrogen": [{"nearest_O_Å": 1.02, "next_O_Å": 1.52, "between_those_O_Å": 2.52, "nearest_O's_metals": "Ga at 1.85 Å (4 O), Ga at 1.93 Å (5 O)", "Bader_charge_e": 0.62}]}, "end_over_the_start_eV": {"r²SCAN": -0.14, "HSE06": -0.26, "DD-PBE0": -0.36, "HISS": -0.58, "HSE06, relaxed": -0.27}, "barrier_eV": {"r²SCAN": 1.13, "HSE06": 1.12, "DD-PBE0": 1.09, "HISS": 1.0, "HSE06, relaxed": 1.12}, "barrier's_range_across_methods": {"eV": 0.13, "percent_of_their_mean": 12}, "zero-point_change_eV": 0.02, "other_saddles_that_slow_it": [{"over_r²SCAN's_highest_eV": {"r²SCAN": -0.02, "HSE06": -0.11, "DD-PBE0": -0.2, "HISS": -0.35}, "imaginary_wavenumber_cm⁻¹": 643, "zero-point_change_eV": 0.07, "prefactor_THz": {"100 °C": 2.6, "250 °C": 4.1, "400 °C": 5.2}}], "rates": {"100 °C": {"prefactor_THz": 2.0, "log10_of_the_rate_per_second": {"r²SCAN": -3.1, "HSE06": -2.9, "DD-PBE0": -2.4, "HISS": -1.2, "HSE06, relaxed": -2.8}, "range_in_decades": 1.9, "H's_rate_over_D's": 1.2}, "250 °C": {"prefactor_THz": 2.5, "log10_of_the_rate_per_second": {"r²SCAN": 1.4, "HSE06": 1.6, "DD-PBE0": 1.9, "HISS": 2.8, "HSE06, relaxed": 1.6}, "range_in_decades": 1.4, "H's_rate_over_D's": 1.1}, "400 °C": {"prefactor_THz": 2.8, "log10_of_the_rate_per_second": {"r²SCAN": 3.9, "HSE06": 4.0, "DD-PBE0": 4.3, "HISS": 5.0, "HSE06, relaxed": 4.0}, "range_in_decades": 1.1, "H's_rate_over_D's": 1.1}}, "notes": ["Its rates, and H's over D's (in r²SCAN), count the other saddle given too, while the barrier and the prefactor beside them are those of r²SCAN's highest alone. A height over it is from single points at both saddles, as the search left them, with spin tested only at a narrow gap. Relaxed HSE06 takes HSE06's."]}, {"hop": "the proton moves to another O", "saddles_on_the_way": 3, "H_moves_Å": [3.1], "film's_change": {"furthest_move": "O by 1.99 Å", "move_over_0.5_Å": "5 O and 3 Ga", "bonds_broken": "4 Ga–O", "bonds_made": "4 Ga–O"}, "saddle": {"its_unstable_mode_moves_most": "H", "hydrogen": [{"nearest_O_Å": 1.223, "next_O_Å": 1.25, "between_those_O_Å": 2.37, "nearest_O's_metals": "Ga at 1.98 Å (5 O), Ga at 2.00 Å (4 O), Ga at 2.04 Å (4 O)", "Bader_charge_e": 0.61}], "atoms_within_3.5_Å_of_the_moving_H_xyz": "H 0.00 0.00 0.00; O 0.40 0.47 -1.06; O 0.14 -0.05 1.24; Ga 1.53 1.28 0.43; Ga -1.71 -0.26 1.89; Ga 0.67 -1.11 -2.25; Ga 0.98 -1.64 1.97; O -2.00 -1.79 0.72; O 0.87 -2.79 0.56; Ga -0.12 1.78 -2.45; O 3.05 0.39 0.07; Ga -0.83 -2.99 -0.04; O -0.43 -2.55 -1.85; O -3.09 0.48 0.88; O 2.23 -1.80 -1.55; O -1.15 0.25 -3.22; O 1.39 3.04 0.86", "imaginary_wavenumber_cm⁻¹": 1096}, "end": {"hydrogen_is": "a hydroxyl", "hydrogen": [{"nearest_O_Å": 0.971, "next_O_Å": 2.12, "between_those_O_Å": 2.84, "nearest_O's_metals": "Ga at 1.91 Å (4 O), Ga at 1.93 Å (5 O)", "Bader_charge_e": 0.61}]}, "end_over_the_start_eV": {"r²SCAN": 0.91, "HSE06": 0.88, "DD-PBE0": 0.84, "HISS": 0.7, "HSE06, relaxed": 0.88}, "barrier_eV": {"r²SCAN": 1.56, "HSE06": 1.61, "DD-PBE0": 1.63, "HISS": 1.58, "HSE06, relaxed": 1.61}, "barrier's_range_across_methods": {"eV": 0.06, "percent_of_their_mean": 4}, "zero-point_change_eV": -0.12, "rates": {"100 °C": {"prefactor_THz": 2100.0, "log10_of_the_rate_per_second": {"r²SCAN": -5.8, "HSE06": -6.5, "DD-PBE0": -6.7, "HISS": -6.0, "HSE06, relaxed": -6.5}, "range_in_decades": 0.9, "H's_rate_over_D's": 5.5}, "250 °C": {"prefactor_THz": 540.0, "log10_of_the_rate_per_second": {"r²SCAN": -0.3, "HSE06": -0.8, "DD-PBE0": -0.9, "HISS": -0.5, "HSE06, relaxed": -0.8}, "range_in_decades": 0.6, "H's_rate_over_D's": 3.1}, "400 °C": {"prefactor_THz": 280.0, "log10_of_the_rate_per_second": {"r²SCAN": 2.8, "HSE06": 2.4, "DD-PBE0": 2.3, "HISS": 2.7, "HSE06, relaxed": 2.4}, "range_in_decades": 0.5, "H's_rate_over_D's": 2.4}}}]}, {"charge": "−1", "start": {"hydrogen_is": "H on metal", "hydrogen": [{"nearest_O_Å": 2.232, "its_metals": "Ga at 1.65 Å (4 O), Ga at 1.80 Å (5 O)", "Bader_charge_e": -0.47}]}, "search": "22 relaxations at neighbouring places, 15 NEBs and 28 saddles", "ionising": "It can give electrons to the conduction band, as it becomes a hydroxyl. In r²SCAN the lowest such way found has its top 1.63 eV over the start. That is only an upper bound, and has no rate, since the band lies well over its true edge at this k-point.", "hops": [{"hop": "H moves among the metals", "saddles_on_the_way": 1, "H_moves_Å": [3.18], "film's_change": {"furthest_move": "O by 0.93 Å", "move_over_0.5_Å": "4 O and 3 Ga", "bonds_made": "4 Ga–O"}, "saddle": {"its_unstable_mode_moves_most": "H", "hydrogen": [{"nearest_O_Å": 2.169, "its_metals": "Ga at 1.58 Å (4 O)", "Bader_charge_e": -0.43}], "atoms_within_3.5_Å_of_the_moving_H_xyz": "H 0.00 0.00 0.00; Ga 1.12 0.57 0.97; O -1.57 -1.02 -1.10; O 2.31 0.47 -0.54; O 0.00 -0.21 2.46; Ga -1.26 2.19 0.22; O -1.30 1.64 -1.51; O 0.12 2.18 1.46; Ga 1.74 -0.92 -1.89; Ga -1.00 0.07 -2.67; O 2.03 -2.17 -0.35; Ga -1.23 -2.69 -0.43; O 0.88 0.37 -2.97; O -2.67 1.66 1.37; O -0.85 -3.13 1.31; Ga -3.34 -0.66 -0.78", "imaginary_wavenumber_cm⁻¹": 130}, "end": {"hydrogen_is": "H on metal", "hydrogen": [{"nearest_O_Å": 2.236, "its_metals": "Ga at 1.57 Å (3 O), Ga at 1.86 Å (4 O)", "Bader_charge_e": -0.42}]}, "end_over_the_start_eV": {"r²SCAN": 0.1, "HSE06": 0.27, "DD-PBE0": 0.41, "HISS": 0.68, "HSE06, relaxed": 0.27}, "barrier_eV": {"r²SCAN": 0.76, "HSE06": 0.78, "DD-PBE0": 0.82, "HISS": 0.89, "HSE06, relaxed": 0.78}, "barrier's_range_across_methods": {"eV": 0.14, "percent_of_their_mean": 17}, "zero-point_change_eV": -0.05, "rates": {"100 °C": {"prefactor_THz": 36.0, "log10_of_the_rate_per_second": {"r²SCAN": 3.4, "HSE06": 3.0, "DD-PBE0": 2.5, "HISS": 1.5, "HSE06, relaxed": 3.1}, "range_in_decades": 1.8, "H's_rate_over_D's": 1.1}, "250 °C": {"prefactor_THz": 30.0, "log10_of_the_rate_per_second": {"r²SCAN": 6.2, "HSE06": 6.0, "DD-PBE0": 5.6, "HISS": 4.9, "HSE06, relaxed": 6.0}, "range_in_decades": 1.3, "H's_rate_over_D's": 1.1}, "400 °C": {"prefactor_THz": 28.0, "log10_of_the_rate_per_second": {"r²SCAN": 7.8, "HSE06": 7.6, "DD-PBE0": 7.3, "HISS": 6.8, "HSE06, relaxed": 7.6}, "range_in_decades": 1.0, "H's_rate_over_D's": 1.1}}}, {"hop": "from H on metal to a hydroxyl", "saddles_on_the_way": 1, "H_moves_Å": [2.57], "film's_change": {"furthest_move": "O by 1.07 Å", "move_over_0.5_Å": "2 O and 2 Ga", "bonds_broken": "3 Ga–O", "bonds_made": "3 Ga–O"}, "saddle": {"its_unstable_mode_moves_most": "H", "hydrogen": [{"nearest_O_Å": 1.253, "next_O_Å": 2.57, "between_those_O_Å": 3.15, "nearest_O's_metals": "Ga at 1.78 Å (4 O), Ga at 1.87 Å (4 O)", "Bader_charge_e": 0.16}], "atoms_within_3.5_Å_of_the_moving_H_xyz": "H 0.00 0.00 0.00; O 0.68 0.77 0.72; Ga 0.39 -0.53 -1.63; Ga 2.34 -0.05 0.51; O -0.28 1.19 -2.26; O 2.24 -0.23 -1.36; O -2.62 -0.19 -0.11; Ga 0.10 1.58 2.20; O 1.99 -1.86 0.68; Ga -2.06 0.81 -1.73; Ga -2.03 -1.93 0.17; O -0.79 -2.99 -0.58; Ga 0.88 -3.23 0.01; O -2.34 2.41 -0.61; O -1.21 0.58 3.16", "imaginary_wavenumber_cm⁻¹": 1170}, "end": {"hydrogen_is": "a hydroxyl", "hydrogen": [{"nearest_O_Å": 0.992, "next_O_Å": 1.77, "between_those_O_Å": 2.72, "nearest_O's_metals": "Ga at 1.82 Å (4 O), Ga at 1.96 Å (5 O)", "Bader_charge_e": 0.64}], "trapped_electrons": {"of_the_highest_filled_level": "Ga with 3 O has 25% (and gains 0.78 e), Ga with 4 O has 16% (and gains 0.39 e)", "closest_of_those_metals": "Ga–Ga at 2.74 Å, against 3.37 in the perfect film"}}, "end_over_the_start_eV": {"r²SCAN": 0.68, "HSE06": 0.7, "DD-PBE0": 0.81, "HISS": 0.98, "HSE06, relaxed": 0.69}, "barrier_eV": {"r²SCAN": 1.51, "HSE06": 1.58, "DD-PBE0": 1.64, "HISS": 1.73, "HSE06, relaxed": 1.58}, "barrier's_range_across_methods": {"eV": 0.22, "percent_of_their_mean": 14}, "zero-point_change_eV": -0.09, "rates": {"100 °C": {"prefactor_THz": 12000.0, "log10_of_the_rate_per_second": {"r²SCAN": -4.3, "HSE06": -5.2, "DD-PBE0": -6.1, "HISS": -7.3, "HSE06, relaxed": -5.3}, "range_in_decades": 3.0, "H's_rate_over_D's": 3.5}, "250 °C": {"prefactor_THz": 4700.0, "log10_of_the_rate_per_second": {"r²SCAN": 1.1, "HSE06": 0.5, "DD-PBE0": -0.2, "HISS": -1.0, "HSE06, relaxed": 0.5}, "range_in_decades": 2.2, "H's_rate_over_D's": 2.2}, "400 °C": {"prefactor_THz": 3300.0, "log10_of_the_rate_per_second": {"r²SCAN": 4.2, "HSE06": 3.7, "DD-PBE0": 3.2, "HISS": 2.6, "HSE06, relaxed": 3.7}, "range_in_decades": 1.7, "H's_rate_over_D's": 1.8}}, "notes": ["Its prefactor is unusually large, as the modes are much softer at the saddle. The harmonic rate may be too high."]}]}], "note_on_the_runs": "A run of rough relaxations has up to four, with the time of all and the steps of the longest.", "run_times": ["rough r²SCAN relaxations of a search, in our DFT code, 16 runs (181 atoms): 101 to 581 s each on 8 vCPUs (AMD EPYC).", "rough r²SCAN bands, with their saddles and descents, in our DFT code, 55 runs (181 atoms): 137 to 3,354 s each on 8 vCPUs (AMD EPYC, Intel Xeon).", "r²SCAN saddle search and single point, in our DFT code, 6 runs (181 atoms): 230 to 1,493 s each on 8 vCPUs (AMD EPYC).", "single points in HSE06, DD-PBE0, HISS, with the search for lower states, in our DFT code, 10 runs (181 atoms): 36 to 57 s each on one H200.", "HSE06 saddle search and single point, in our DFT code, 5 runs (181 atoms): 23 to 34 s each on one H200.", "r²SCAN relaxation and single point, in our DFT code, 5 runs (181 atoms): 228 to 264 s each on 8 vCPUs (AMD EPYC).", "HSE06 relaxation and single point, in our DFT code, 5 runs (181 atoms): 21 to 31 s each on one H200.", "the whole cell's rough r²SCAN force constants, by finite differences, in our DFT code, 7 runs (181 atoms): 168 to 213 s each on one H200.", "the whole cell's rough r²SCAN force constants, by finite differences, in our DFT code (181 atoms): 201 s on one H100.", "single points in r²SCAN, HSE06, DD-PBE0, HISS, with the search for lower states, in our DFT code, 2 runs (181 atoms): 38 to 40 s each on one H100."]}